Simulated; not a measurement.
{"formula": "Sc6PtAs2", "space_group": "P-62m", "property": "a calculation that gave no result", "of": {"calculation": "magnetocrystalline anisotropy", "settings": {"functional": "r2SCAN", "self-consistent": false}}, "method": {"name": "magnetocrystalline anisotropy, for the crystal as relaxed in r²SCAN", "program": "dft"}, "notes": ["The remaining notes are on the crystal's structure and ground state.", "r²SCAN can give a metal moments that are too large, or that the real one lacks, and can choose the wrong order."], "structure": {"cell": {"a": 7.404, "c": 3.874}, "sites": [["Sc", "3f", 0.409, 0, 0], ["Sc", "3g", 0.7472, 0, 0.5], ["Pt", "1a", 0, 0, 0], ["As", "2d", "1/3", "2/3", 0.5]], "relaxed_in": "r²SCAN", "starting_structure": "a calculated one from the Alexandria database"}, "ground_state": {"method": "r²SCAN", "program": "dft", "energy_above_hull_meV_per_atom": 31, "magnetic_order": "ferromagnetic"}, "notes_on_the_results": {"notes": ["The anisotropy is not settled, since the spins' response to spin–orbit coupling could not be solved."]}, "run_times": {"this_calculation": ["r²SCAN single point with force-theorem magnetic anisotropy, stopped by an error (9 atoms, 250 k-points, spin-polarised): 38 s on 16 vCPUs (AMD EPYC)."]}}